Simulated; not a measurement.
{"formula": "Hf2IrPd", "space_group": "Fm-3m", "property": "plasma frequency and Fermi velocity", "method": {"name": "r²SCAN", "program": "The DFT code and BoltzTraP2 26.3.1", "known_error": "In our tests on 28 metals, its plasma frequencies missed the measured ones by 13% in the median and were mostly too high, most of all in the magnets Fe and FeSn, at 1.7 and 2.6 times the measured."}, "notes": ["BoltzTraP2 interpolated the bands from 104 irreducible k-points. The sums over the Fermi surface are at 300 K, without spin–orbit coupling. The plasma frequency is Drude's, unscreened. All electrons are taken to have one mean free path λ, which isn't calculated. Correlations that make electrons heavier are left out."], "values": {"plasma_frequency_eV": 5.41, "rms_fermi_velocity_1e5_m_per_s": 5.12, "resistivity_times_mean_free_path_1e-16_ohm_m2": 8.84}, "structure": {"cell": {"a": 6.567}, "sites": [["Hf", "8c", 0.25, 0.25, 0.25], ["Ir", "4a", 0, 0, 0], ["Pd", "4b", 0.5, 0.5, 0.5]], "relaxed_in": "r²SCAN", "starting_structure": "a calculated one from the Materials Project"}, "ground_state": {"method": "r²SCAN", "program": "dft", "energy_above_hull_meV_per_atom": 54, "magnetic_order": "none"}, "notes_on_the_results": {"notes": ["On their own k-mesh, these sums have 0.76 states per eV and atom at the Fermi level.", "The remaining notes are on the crystal's structure and ground state.", "The crystal lies 54 meV per atom above another structure of this formula, one built by analogy with a form of Hf₂CoPd, in space group C2/m."]}, "run_times": {"this_property": ["r²SCAN single point with band energies, 3 runs (4 atoms, 9×9×9 k-mesh): from 4 s (bands at 45 k-points) to 16 s (bands at 320 k-points) on 4 vCPUs, summing to 26 s.", "BoltzTraP2, band interpolation and Boltzmann transport, 2 runs (4 atoms, 4 bands): 7 s (104 irreducible k-points) and 8 s (45 irreducible k-points) on 4 vCPUs (Intel Xeon).", "Together these used 2.7 vCPU-minutes."]}}